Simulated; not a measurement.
{"formula": "K3B6O10Cl", "space_group": "R3m", "property": "relaxed structure and ground state", "method": {"name": "r²SCAN", "program": "ABINIT 10.8.3", "in_general": "The crystal is relaxed with density functional theory in ABINIT, a plane-wave PAW code, using r²SCAN, a meta-GGA functional, with spin. DFT starts from a learned potential's guess (PET-MAD or PET-OMat) where that lies near the starting structure, and from the starting structure too where the guess goes far. A few collinear magnetic orders are tried wherever a moment survives, and the relaxation keeps the starting symmetry unless such an order lowers it. All this is at 0 K, for perfectly ordered crystals, without zero-point energy, spin–orbit coupling, a Hubbard U or long-range dispersion forces. ABINIT's PAW files are the JTH set, which was made with PBE.", "caveats": ["With this program's PAW files, the formation energies of some oxides, nitrides and fluorides lay 0.04 to 0.07 eV per atom from another program's in tests."]}, "structure": {"cell": {"a": 10.082, "c": 8.879}, "sites": [["K", "9b", 0.1539, 0.8461, 0], ["B", "9b", 0.1505, 0.8495, 0.5534], ["B", "9b", 0.246, 0.754, 0.3352], ["O", "3a", 0, 0, 0.6605], ["O", "9b", 0.2226, 0.7774, 0.4919], ["O", "18c", 0.0996, 0.4321, 0.2569], ["Cl", "3a", 0, 0, 0.209]], "relaxed_in": "r²SCAN", "starting_structure": "a measured one from the Crystallography Open Database", "before_relaxation": {"space_group": "R3m", "cell": {"a": 10.062, "c": 8.836}, "sites": [["K", "9b", 0.1538, 0.8462, 0], ["B", "9b", 0.1508, 0.8492, 0.5546], ["B", "9b", 0.2459, 0.7541, 0.336], ["O", "3a", 0, 0, 0.6602], ["O", "9b", 0.2232, 0.7768, 0.4936], ["O", "18c", 0.0991, 0.4316, 0.2577], ["Cl", "3a", 0, 0, 0.2112]]}}, "values": {"volume_Å3_per_atom": 13.03, "density_g_per_cm3": 2.41, "formation_energy_eV_per_atom": -2.552, "band_gap_eV": 6.09, "least_direct_gap_eV": 6.09, "magnetic_order": "none"}, "measured": ["Measured at an unlisted temperature: a = 10.062 Å and c = 8.836 Å (Wu et al., Journal of the American Chemical Society, 2011; COD 4106144). The relaxed volume is 0.9% larger. In the measured cell, the relaxed fractional coordinates put every atom within 0.02 Å of its measured place."], "notes_on_the_results": {"notes": ["Relaxed K₃B₆O₁₀Cl: space group R3m, 20 atoms in the primitive cell, 13.03 Å³ per atom, 2.41 g/cm³", "Neighbours: K has 6 O (2 at 2.77, 2 at 2.79 and 2 at 2.86 Å) and 2 Cl at 3.27 and 3.32 Å. B1 has 3 O (2 at 1.36 and 1 at 1.37 Å). B2 has 4 O (1 at 1.45, 2 at 1.46 and 1 at 1.53 Å). O1 has 3 B at 1.53 Å. O2 and O3 have 2 B at 1.36 to 1.46 Å (125 to 130° apart) and 2 K at 2.77 to 2.86 Å. Cl has 6 K (3 at 3.27 and 3 at 3.32 Å). The shortest K–B distance is 3.14 Å.", "Formation energy: −2.552 eV per atom, from bcc K (space group Im-3m), α-rhombohedral B (space group R-3m), O₂ molecules and Cl₂ molecules.", "Magnetism: no moments survive from a start with parallel spins.", "Band gap (r²SCAN): 6.09 eV, direct, at Γ."]}, "run_times": {"this_calculation": ["ABINIT, r²SCAN single point, 2 runs (20 atoms): 3.0 min (3×3×3 k-mesh, spin-polarised, light settings) and 3.7 min (100 k-points) on 16 vCPUs (AMD EPYC).", "The learned potential PET-OMat, finite-difference Hessian to precondition DFT's relaxation (20 atoms): 10 s on 4 vCPUs (Intel Xeon).", "ABINIT, r²SCAN relaxation (20 atoms, 3×3×3 k-mesh, 3 steps): 5.7 min on 16 vCPUs (Intel Xeon).", "ABINIT, r²SCAN single point with band energies (20 atoms, 54 k-points, bands at 42 k-points): 3.9 min on 16 vCPUs (AMD EPYC).", "Together these used 4.3 vCPU-hours."]}}